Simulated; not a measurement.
{"formula": "InRhCl6", "space_group": "C2", "property": "effective masses", "method": {"name": "r²SCAN+rVV10 without spin–orbit coupling or phonons, as the bare bands' conductivity masses, averaged over each edge's carriers at 300 K", "program": "The DFT code and BoltzTraP2 26.3.1", "known_error": "We have no test on the edges of a gap that may lie between d levels, whose masses depend strongly on the functional."}, "notes": ["The layers lie in the ab plane.", "A carrier's mass is the harmonic mean over directions.", "The distance to the next band is the least at one k-point, among the states within 0.1 eV of the edge.", "Coordinates of k are in the reciprocal axes of the conventional cell.", "The remaining notes are on the crystal's structure and ground state.", "In our tests on compounds of Rh, Ir, Pd, Pt or Au with oxygen or a halogen, the gap in r²SCAN+rVV10 was typically 30 to 50% narrower than HSE06's, which may itself be too wide."], "caution": "Some of these results are doubtful; see the notes after them.", "structure": {"cell": {"a": 6.221, "b": 10.74, "c": 6.108, "beta": 109.3}, "sites": [["In", "2a", 0, 0, 0], ["Rh", "2a", 0, 0.3333, 0], ["Cl", "4c", 0.2245, 0.178, 0.239], ["Cl", "4c", 0.232, 0.3358, 0.7659], ["Cl", "4c", 0.2342, 0.4859, 0.2371]], "relaxed_in": "r²SCAN+rVV10", "starting_structure": "a calculated one from the Open Quantum Materials Database"}, "values": {"electron_mass_mₑ": 2.9, "electron_masses_by_direction_mₑ": {"at 6° from [101]": 1.3, "along b": 4.9, "at 5° from [10−1]": 17}, "electron_mass_within_layers_mₑ": 4.6, "electron_density_of_states_mass_mₑ": 4.8, "effective_density_of_conduction_states_at_300_K_per_cm3": 2.6e+20, "conduction_bottom_at": "zone-boundary point k = (0, 1, 0.5)", "distance_to_the_next_conduction_band_eV": 0.11, "hole_mass_mₑ": 2.6, "hole_masses_by_direction_mₑ": {"at 7° from the normal to the bc plane": 1.6, "at 7° from c": 2.2, "along b": 13}, "hole_mass_within_layers_mₑ": 2.8, "hole_density_of_states_mass_mₑ": 5.9, "effective_density_of_valence_states_at_300_K_per_cm3": 3.6e+20, "valence_top_at": "near k = (0.5, 0.06, −0.55)", "distance_to_the_next_valence_band_eV": 0.11}, "ground_state": {"method": "r²SCAN+rVV10", "program": "dft", "energy_above_hull_meV_per_atom": 0, "magnetic_order": "none"}, "notes_on_the_results": {"notes": ["HSE06 puts the valence top at zone-boundary point k = (0.5, 0.5, −0.5), so the holes' masses may differ from these."]}, "run_times": {"this_property": ["r²SCAN+rVV10 single point with band energies, 5 runs (8 atoms, 60 k-points): from 9 s (bands at 88 k-points) to 18 s (bands at 320 k-points) on 16 vCPUs (AMD EPYC), summing to 67 s.", "r²SCAN+rVV10 single point with band energies (8 atoms, 60 k-points, bands at 1 k-point): 9 s on 4 vCPUs (AMD EPYC).", "BoltzTraP2, band interpolation and Boltzmann transport (8 atoms, 5 bands, 619 irreducible k-points): 8 s on 4 vCPUs (Intel Xeon).", "Together these used 19 vCPU-minutes."]}}